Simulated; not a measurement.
{"formula": "Zr2Ag3", "space_group": "P4/nmm", "property": "electric field gradients and quadrupole couplings", "method": {"name": "r²SCAN", "program": "dft", "known_error": "In our tests on 74 crystals, none a known magnet or with a U, 83 quadrupole couplings lay typically 10% from the measured ones, but small ones can be far off, and in four salts with nearly degenerate d orbitals Fe's Mössbauer splittings were mostly 1.6 to 3 times too large."}, "notes": ["The gradients are for atoms at rest. Vzz is the tensor's principal value of largest size. A coupling is the size of eQVzz/h, for the isotope's tabulated quadrupole moment Q (Stone, IAEA, INDC(NDS)-0833, 2021). A site's number counts its element's sites in the structure's order.", "The gradients are those of the magnetic state, whose order, uneven filling of the orbitals or slight distortion can give a site a gradient or an asymmetry that the structure's symmetry forbids. Where it makes a site's atoms differ, the largest is given. An NQR line leaves out the hyperfine field of that order, which would split it.", "The remaining notes are on the crystal's structure and ground state.", "r²SCAN can give a metal moments that are too large, or that the real one lacks, and can choose the wrong order."], "caution": "Some of these results are doubtful; see the notes after them.", "structure": {"origin_choice": 2, "cell": {"a": 3.519, "c": 15.618}, "sites": [["Zr", "2c", 0.25, 0.25, 0.0602], ["Zr", "2c", 0.25, 0.25, 0.6462], ["Ag", "2c", 0.25, 0.25, 0.2543], ["Ag", "2c", 0.25, 0.25, 0.4548], ["Ag", "2c", 0.25, 0.25, 0.8383]], "relaxed_in": "r²SCAN", "starting_structure": "a calculated one, made by putting other elements into a structure from the Materials Project or the Crystallography Open Database and relaxing it with the learned potential PET-OMat"}, "values": {"sites": {"Zr1": {"Vzz_1e21_V_per_m2": 5.45, "asymmetry": 0.0, "Vzz_axis": "along c (towards a neighbouring Ag)", "isotope": "91Zr", "quadrupole_coupling_size_MHz": 23.2, "highest_NQR_line_MHz": 6.95}, "Zr2": {"Vzz_1e21_V_per_m2": 4.61, "asymmetry": 0.0, "Vzz_axis": "along c (towards a neighbouring Ag)", "isotope": "91Zr", "quadrupole_coupling_size_MHz": 19.6, "highest_NQR_line_MHz": 5.88}, "Ag1": {"Vzz_1e21_V_per_m2": 1.47, "asymmetry": 0.0}, "Ag2": {"Vzz_1e21_V_per_m2": -0.16, "asymmetry": 0.0}, "Ag3": {"Vzz_1e21_V_per_m2": -4.72, "asymmetry": 0.0}}}, "ground_state": {"method": "r²SCAN", "program": "dft", "energy_above_hull_meV_per_atom": 15, "magnetic_order": "antiferromagnetic"}, "notes_on_the_results": {"notes": ["At Ag1, Ag2 and Ag3, a coarser mesh of k-points may change the gradient by up to a quarter, or by 0.04 × 10²¹ V/m² where it is small."]}, "run_times": {"this_property": ["r²SCAN single point with electric field gradients, 2 runs (10 atoms, spin-polarised): 85 s (972 k-points) and 2.4 min (2,166 k-points) on 16 vCPUs (AMD EPYC)."]}}